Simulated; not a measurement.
{"step": "MoF6* → MoF5* + F*", "face": "Mo(110)", "about": "Part of a network of reactions for the thermal atomic layer deposition of Mo on itself. The slab was cut from the crystal at rev-vdW-DF2's lattice (a = 3.149 Å), and is 6.7 Å thick, with its lowest 50% of atoms held. In rev-vdW-DF2's tests of this slab with Cl, CO and an adatom, a finer k-mesh than the energies' moved an energy of adsorption by up to 0.03 eV (1.5%), a wider cell (where the site was the same) by 0.02 eV (0.8%), and more held layers by 0.02 eV (0.9%), where the percentages are of those energies' mean size. ", "method": "Plane-wave PAW DFT in our DFT code. rev-vdW-DF2 made the structures and vibrations, from starts that learned potentials proposed, and r²SCAN+rVV10, optB88-vdW and RPBE are single points on those structures. optB88-vdW is close kin to rev-vdW-DF2, so their agreement shows little, and RPBE has no dispersion, so it binds large fragments too weakly. A star marks what is adsorbed. Each fragment is alone in its cell on a clean face, where a film that grows is crowded and rough. Energies are electronic, with no zero-point energy unless they say so. The slab is Mo64, with its lowest 32 atoms held, in a cell of 1.12 nm² by 25 Å, with a dipole correction. Its k-mesh is 2×2 shifted for structures and 3×3 for energies, which are extrapolated from a Gaussian smearing of 0.2 eV. Each energy had a search for lower electronic states. rev-vdW-DF2's also tested for a magnet, and the other methods have spin only where it found one. Wavenumbers are with the slab held still, so by the reduced mass the stretch of a bond to one of its atoms is too low, by up to about half where that atom is much the lighter. Reactants and products are each at their lowest found, and apart, from runs that aren't among those timed here. For a metal complex that any cycle doses, a whole silane, H2, O2, O3 and N2O, that is only among the forms in which it lands from the gas. Free molecules and solids were relaxed in rev-vdW-DF2 too, in cells and meshes of their own, and each method has one cutoff for them and the slab. Atoms count as bonded within 1.22 times the sum of their covalent radii plus 0.1 Å, and hollows of different stacking aren't told apart.", "search": "The learned potential PET-MAD began 36 scans and 80 guesses with the bonds half made, and refined the lowest, which it also tried at 24 other places. Another learned potential climbed from 32 copies of the lowest tops. DFT tried 2 of the lowest paths, and a lower one may exist. Moves between sites and conformers are taken to be faster than the step. One calculator jumped between all these structures, which is the likely cause of any warning on its trajectory's energy.", "known_errors": ["Against 15 barriers of small molecules on Ru, Rh, Ir and NiAl, derived from measurements (three are those of functionals that match molecular beams, one of them RPBE), the mean absolute error was 0.41 eV (46% of the mean size) in rev-vdW-DF2, 0.50 (55%) in r²SCAN+rVV10, 0.35 (39%) in optB88-vdW and 0.16 (18%) in RPBE. On average rev-vdW-DF2 put the 7 from the gas 0.56 eV (77%) too low, the 5 splittings on the surface 0.29 eV (31%) too low and the 3 recombinations 0.28 eV (22%) too high. In rev-vdW-DF2, 29 differences between them of over 0.2 eV (0.87 on average) were 58% off, and 86% had the right sign. So rev-vdW-DF2 missed our pass mark (0.2 eV and 25%, with differences under 50% off and 85% right in sign). RPBE met it. Trends between faces are barely tested. No measured case had a halogen, a precursor or a large ligand, or was on Mo or a silicide.", "In all 26 whole reactions that were checked against tabulated enthalpies (of metal halides, carbonyls and RuO₄), all four methods put the way from the gaseous precursor to the film too far uphill, by a mean 1.6 to 1.9 eV a molecule (47% to 57% of the mean size). Their spread doesn't show this error, and how it's shared among the steps is unknown.", "A random 162 steps were searched again on PET-MAD alone, about three times as hard and from another seed. In rev-vdW-DF2 its top was over 0.1 eV lower (about 14% of a typical barrier) in 24, and that much higher in 11. Only 10 of the lower ones were converged saddles that lead to the products, and those were at most 0.5 eV lower.", "As a test of the program alone, VASP made r²SCAN+rVV10 single points on the same structures for 1099 steps of smaller fragments without spin. Its barriers differed from our DFT code's by a mean 0.004 eV (0.6% of their mean size), and by at most 0.03."], "outcome": "The top is a saddle that was converged on DFT's forces, with a negative curvature along its mode. DFT relaxations from its two sides gave the structures before and after it. Those could stop at 0.05 eV/Å, so either may be a shelf and no true minimum. The saddle's mode hardly changes the reacting Mo–F distance, so it's mainly another motion, such as a turn, a slide or an approach to the slab.", "top_above_the_reactants_eV": {"r²SCAN+rVV10": 0.56, "optB88-vdW": 0.61, "RPBE": 0.3}, "top_above_the_free_molecule_eV": {"r²SCAN+rVV10": -2.82, "optB88-vdW": -2.2, "RPBE": -1.16, "signs": "agree"}, "reaction_energy_eV": {"rev-vdW-DF2": -1.88, "r²SCAN+rVV10": -1.93, "optB88-vdW": -1.82, "RPBE": -1.62, "range": "0.31 eV, 17% of their mean size (0.11 eV without RPBE)", "signs": "agree"}, "rates": {"about": "By transition-state theory, at kT/h over the highest in free energy of the top and the two sides, with no tunnelling, diffusion or count of equivalent paths. Where two fragments meet, a constant is per site, and is to be multiplied by both coverages. The adsorbate's atoms vibrate harmonically on a rigid slab, with imaginary modes and those under 50 cm⁻¹ raised to that, which understates the entropy of what is loosely bound.", "°C": [200, 300, 400], "forward": {"rev-vdW-DF2_zero_point_change_to_the_top_eV": -0.02, "rev-vdW-DF2_prefactor_over_the_top_at_300_°C_per_s": "8.1e+12", "log10_rate_constant_per_s": {"rev-vdW-DF2": [6.2, 7.4, 8.3], "r²SCAN+rVV10": [7.2, 8.2, 9.0], "optB88-vdW": [6.7, 7.8, 8.6], "RPBE": [10.0, 10.5, 10.9], "range": [3.8, 3.1, 2.6], "range_without_RPBE": [1.0, 0.8, 0.7]}}, "backward": {"rev-vdW-DF2_zero_point_change_to_the_top_eV": -0.02, "rev-vdW-DF2_prefactor_over_the_top_at_300_°C_per_s": "7.6e+13", "log10_rate_constant_per_s": {"rev-vdW-DF2": [-13.0, -8.2, -4.9], "r²SCAN+rVV10": [-12.4, -7.8, -4.5], "optB88-vdW": [-11.8, -7.3, -4.1], "RPBE": [-6.4, -2.8, -0.3], "range": [6.6, 5.4, 4.6], "range_without_RPBE": [1.2, 0.9, 0.8]}}, "from_the_gas": {"about": "Of an ideal gas that is trapped at every collision, and then either leaves or takes this step, on 15 sites a nm².", "collisions_per_site_and_s_at_10_Pa": [5600.0, 5100.0, 4700.0], "log10_chance_per_collision": {"rev-vdW-DF2": [0.0, 0.0, 0.0], "r²SCAN+rVV10": [0.0, 0.0, 0.0], "optB88-vdW": [0.0, 0.0, 0.0], "RPBE": [0.0, 0.0, 0.0], "range": [0.0, 0.0, 0.0], "range_without_RPBE": [0.0, 0.0, 0.0]}}}, "in_rev-vdW-DF2": {"apart": {"MoF6*": "Mo to 2 Mo; F to 1 Mo (×4)", "MoF5*": "Mo to 4 Mo; F to 1 Mo (×4)", "F*": "F to 3 Mo"}, "along_the_path": {"before": {"eV_against_the_top_on_the_structures_mesh": -0.54, "parting_Mo1–F5_Å": 2.16, "bonded": "F to 1 Mo (×2); F to 2 Mo"}, "top": {"eV_against_the_top_on_the_structures_mesh": 0.0, "parting_Mo1–F5_Å": 3.35, "bonded": "F to 1 Mo; F to 2 Mo (×2)"}, "after": {"eV_against_the_top_on_the_structures_mesh": -2.54, "parting_Mo1–F5_Å": 4.19, "bonded": "Mo to 4 Mo; F to 1 Mo (×4); F to 2 Mo"}}, "at_the_top": {"bonds_to_the_slab_Å": {"F2–Mo(s)": [2.25], "F5–Mo(s)": [2.12, 2.15], "F6–Mo(s)": [2.16, 2.49]}, "own_bonds_Å": {"Mo1–F3": 1.84, "Mo1–F4": 1.86, "Mo1–F6": 2.14, "Mo1–F7": 1.89}, "bader_charge_e": -1.51, "bader_charges_e": {"Mo1": 2.38, "F2": -0.69, "F3": -0.56, "F4": -0.6, "F5": -0.71, "F6": -0.74, "F7": -0.6}, "work_function_eV": {"clean": 4.84, "with_it": 5.51}, "d_band_centre_of_the_bonded_atoms_when_clean_eV": -0.21, "moment_of_the_cell_μB": 1.9, "largest_move_of_a_slab_atom_Å": 0.11, "wavenumbers_cm-1": "28i 12 27 57 84 90 116 130 144 157 174 190 235 252 281 371 390 502 632 649 687", "structure_Å": "Mo1 0.00 0.00 3.46; F2 0.53 -1.42 2.24; F3 1.28 0.88 4.44; F4 -1.67 0.81 3.43; F5 2.84 0.00 1.68; F6 0.54 1.40 1.93; F7 -0.51 -1.33 4.70; Mo(s) 0.35 -1.34 -0.01; Mo(s) 3.23 -1.31 0.05; Mo(s) 2.22 1.31 0.10; Mo(s) -0.53 1.36 0.06"}}, "notes": ["MoF6* is taken as it lands from the gas, with no full bond from its Mo to the slab. A form with one may be much lower, and may be the one in which it lands on another face."], "run_times": ["a search for a fragment's poses with the learned potential PET-MAD (71 atoms): 204 s on 16 vCPUs (AMD EPYC).", "a search for a step's saddles with the learned potential PET-MAD (71 atoms): 1,930 s on 16 vCPUs (AMD EPYC).", "rev-vdW-DF2 search for a saddle and its ends in our DFT code, with the learned potential PET-MAD choosing the steps, 2 runs (71 atoms): 461 to 5,775 s each on 16 vCPUs (AMD EPYC).", "rev-vdW-DF2 relaxation of a slab in our DFT code (64 atoms): 29 s on 16 vCPUs (AMD EPYC).", "rev-vdW-DF2 single point on a slab in our DFT code, with a search for lower electronic states, 3 runs (64 to 71 atoms): 20 to 342 s each on 16 vCPUs (AMD EPYC).", "r²SCAN+rVV10 single point on a slab in our DFT code, with a search for lower electronic states, 2 runs (64 to 71 atoms): 166 to 418 s each on 16 vCPUs (AMD EPYC).", "optB88-vdW single point on a slab in our DFT code, with a search for lower electronic states, 2 runs (64 to 71 atoms): 41 to 232 s each on 16 vCPUs (AMD EPYC).", "RPBE single point on a slab in our DFT code, with a search for lower electronic states, 2 runs (64 to 71 atoms): 45 to 235 s each on 16 vCPUs (AMD EPYC).", "searches for saddles and their ends with a learned potential, and not DFT (71 atoms): 21 s on one shared H100.", "rev-vdW-DF2 force constants of an adsorbate by finite differences in our DFT code, 2 runs (71 atoms): 341 to 561 s each on 16 vCPUs (AMD EPYC)."]}